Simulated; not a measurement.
{"formula": "Ag2SnSe2", "space_group": "C2/c", "property": "Bader charges", "method": {"name": "r²SCAN+rVV10, with Bader's analysis of the density", "program": "our DFT code", "known_error": "In our tests on over 100 crystals, our DFT code's and VASP's mean charges of an element differed by 0.01 e in the median, and by about 0.3 e at most, in perchlorates, where our DFT code's match a calculation with all the electrons."}, "notes": ["A Bader charge is not an oxidation state: in a salt it's usually smaller, and in an alloy it also counts how the atoms share the space.", "Our own script averages the atoms' charges, and gives any maximum of the density on a bond between two like atoms of a non-metal or metalloid to those atoms.", "Electrons between the atoms, as in an electride, count as an atom's unless the density has a maximum there.", "The values leave out spin–orbit coupling.", "The remaining notes are on the crystal's structure and ground state.", "r²SCAN+rVV10 puts Cu's and Ag's filled d levels too high, so such a compound's gap is typically 0.6 to 1.1 eV too narrow, and can close."], "structure": {"cell": {"a": 8.434, "b": 12.819, "c": 5.912, "beta": 130.03}, "sites": [["Ag", "8f", 0.1839, 0.0373, 0.0605], ["Sn", "4e", 0, 0.3623, 0.25], ["Se", "4e", 0, 0.1395, 0.25], ["Se", "4e", 0, 0.6464, 0.25]], "relaxed_in": "r²SCAN+rVV10", "starting_structure": "a calculated one from the Alexandria database"}, "values": {"mean_charges_e": {"Ag": 0.22, "Sn": 0.9, "Se": -0.67}, "mean_basin_volumes_Å3": {"Ag": 19.7, "Sn": 23.3, "Se": 29.9}}, "ground_state": {"method": "r²SCAN+rVV10", "program": "our DFT code", "energy_above_hull_meV_per_atom": 164, "magnetic_order": "none"}, "run_times": {"this_property": ["Our DFT code, r²SCAN+rVV10 single point with Bader charges (10 atoms, 360 k-points): 21 s on 16 vCPUs (Intel Xeon)."]}}